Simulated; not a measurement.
{"film": "amorphous Ga₂O₃", "defect": "one H in an oxygen vacancy", "method": "Plane-wave PAW DFT in VASP 6.6.1, with the potentials In_d, Ga_d_GW, Zn, O and H, at 450 eV, in a periodic amorphous cell of about 72 metal atoms, made self-consistent at the one k-point (¼, ¼, ¼). Each run begins with a rough one in PBEsol, which in a charged cell gives a BRMIX warning, as it starts from neutral atoms. Every run is a single point at a structure that r²SCAN relaxed in our DFT code, in a cell that a learned potential had quenched. A defect's structure is a minimum from a search about one site. It needn't be the lowest there, nor its charge the stable one. The cell has one defect for about 100 O, and a uniform background cancels any charge. Its O are matched to the perfect film's by the least movement, which also names any vacant site, and a distance from the defect is from the nearest of that site and its H. r²SCAN and LAK are meta-GGAs, and HSE06 is a screened hybrid. A quadrupole coupling, as NMR sees it, is C_Q = eQV_zz/h, where V_zz is the largest principal value in size of the electric field gradient at the nucleus, with the atoms at rest and no spin. η is that tensor's asymmetry, from 0 to 1, and near 1 the sign of C_Q means little. Q is 2.85783 for ²H, −25.58 for ¹⁷O, 772 for ¹¹⁵In, 107 for ⁷¹Ga and 122 for ⁶⁷Zn, in mb (Pyykkö, Mol. Phys. 116, 1328, 2018), the last good to 8%. The cores are frozen, so their polarisation is left out. The atoms described are any H, any hydroxyl's O, the nearest metal to any H on metal and, where electrons are trapped, the nearby metal or pair of metals whose spheres gain most s electrons in r²SCAN. Beside an H, those must also match the metals that hold the electrons in our DFT code. If that leaves no O or no metal, the most changed one is added, which is that within 4 Å whose 1s level the defect moves most, up or down. In, Ga and Zn count as bonded to O within 2.65, 2.35 and 2.5 Å, and to H within 2.45, 2.2 and 2.25, and H to O within 1.3.", "film's_making": "The film is modelled by 8 cubic, periodic and stoichiometric cells of 180 atoms, with no surface and no hydrogen of their own. A learned potential cooled each from a melt, at 10 K/ps from 1,900 to 700 K, at no pressure. r²SCAN relaxed the cells to zero pressure, though a cube keeps a shear stress of about 1 GPa, and aged them: it put a vacancy (neutral, and +2) or a proton at each O, or a hydride beside each metal atom, relaxed, undid that and relaxed again, and kept any form that was over 0.04 eV lower with no O–O or metal–metal bond. A wider search can still find lower ones. A sputtered or ALD film isn't made so, and its structure may differ.", "known_errors": "Against PySCF's r²SCAN with all electrons in 11 small molecules, the gradients at In, Ga and Zn were on average 10 to 12% too small with the usual potentials, and 2 to 4% with semicore ones, which free the next s and p shells. With either they were about 4% too small at O, and 3% too large at H. In four cells of amorphous InGaZnO₄, semicore potentials raised In's by 10%, Ga's by 9% and Zn's by 4%. No value here is corrected for that. In five defects' cells with the usual potentials, a cutoff of 600 eV or four k-points moved an element's in r²SCAN by under 1% on average. No larger cell was tried, and no second code has repeated a film.", "lab_check": "Against seven measured couplings of Zn, Ga and O in crystalline oxides and hydroxides, r²SCAN's median miss was 20%, which misses our bar of 15%, LAK's 20% and HSE06's 18%. r²SCAN's were 20 to 26% too small at three Ga, 43% at the one Zn, and up to 17% too large at three O. With semicore potentials, which we tried afterwards, its median miss was 18%. We found none at In or H, or in a film.", "series": "Quadrupole couplings: single H atoms in oxygen vacancies in amorphous Ga₂O₃", "cell": {"name": "cell 5, site 112", "atoms_with_no_defect": "Ga72 O108", "side_Å": 12.87, "film's_density_g/cm³": 5.26}, "charge": "+1", "hydrogen_is": "H on metal", "metals_about_the_vacant_site_in_the_perfect_film": "Ga3", "atoms_within_4_Å_of_the_defect_or_described_below,_by_their_numbers_in_this_cell,_xyz_in_Å": "the vacant site: 0.09 0.00 -1.05; H 179: 0.00 0.00 0.00; Ga 19: -1.42 -0.51 -0.30; O 141: -0.06 1.25 -2.23; Ga 11: 1.36 1.71 -1.12; Ga 56: -0.77 -0.18 -3.31; O 91: 1.91 1.41 0.65; O 77: -2.08 -0.74 -2.03; O 109: -1.43 -2.27 0.17; O 148: 0.74 -1.31 -3.46; O 145: -2.71 0.25 0.78; Ga 1: -1.96 1.07 2.28; Ga 38: -1.09 2.87 -1.85; Ga 32: 0.11 -3.26 0.18; O 85: -0.89 2.50 1.91; Ga 13: 1.00 2.60 1.82; O 76: -1.11 -0.30 3.12; O 157: 0.47 3.29 -0.73; O 156: 3.15 -1.28 0.69; Ga 23: 1.73 -2.69 -2.70; O 165: 0.97 -2.96 1.79; O 146: 2.98 1.97 -1.94; Ga 45: 3.51 0.43 0.99; O 84: 3.22 -1.64 -2.12; O 79: -2.66 1.92 -2.64; O 178: 1.22 -3.62 -1.19; O 123: -2.26 3.14 -0.42; O 168: 0.27 0.94 -4.89", "nuclei": [{"nucleus": "²H of atom 179", "is": "an H on metal", "neighbours_(and_how_many_O_each_metal_has)": "Ga at 1.54 Å (3 O); nearest O at 2.46 and 2.55 Å", "C_Q_MHz": {"r²SCAN": 0.08, "LAK": 0.084, "HSE06": 0.081}, "η": {"r²SCAN": 0.03, "LAK": 0.04, "HSE06": 0.03}}, {"nucleus": "¹⁷O of atom 168", "is": "the most changed O within 4 Å", "neighbours_(and_how_many_O_each_metal_has)": "Ga at 1.88 Å (4 O), Ga at 1.91 Å (4 O), Ga at 2.20 Å (5 O), Ga at 2.20 Å (6 O)", "from_the_defect_Å": 3.96, "in_the_perfect_film": "Ga at 1.82 Å (4 O), Ga at 1.97 Å (6 O), Ga at 1.98 Å (5 O)", "moved_from_there_Å": 0.71, "in_the_perfect_film_in_r²SCAN": {"C_Q_MHz": 5.2, "η": 0.9}, "C_Q_MHz": {"r²SCAN": -4.8, "LAK": -4.63, "HSE06": -4.91}, "η": {"r²SCAN": 0.34, "LAK": 0.33, "HSE06": 0.33}}, {"nucleus": "⁷¹Ga of atom 19", "is": "the nearest metal to an H on metal", "neighbours": "O at 1.82, 1.85 and 1.87 Å; H at 1.54 Å; nearest metal Ga at 3.08 Å", "from_the_defect_Å": 1.54, "in_the_perfect_film": "O at 1.80, 1.82, 1.82 and 1.85 Å; nearest metal Ga at 2.85 Å", "moved_from_there_Å": 0.14, "in_the_perfect_film_in_r²SCAN": {"C_Q_MHz": 13.2, "η": 1.0}, "C_Q_MHz": {"r²SCAN": -22.8, "LAK": -22.5, "HSE06": -23.4}, "η": {"r²SCAN": 0.25, "LAK": 0.25, "HSE06": 0.26}}], "other_atoms_within_4_Å": {"columns": "the atom (and its neighbours), its distance from the defect in Å, C_Q in MHz in the perfect film in r²SCAN, the same here in r²SCAN, LAK and HSE06, and η here in r²SCAN", "rows": ["O 141 (Ga3, was Ga4) 1.72 2.21 5.53 5.30 5.66 0.58", "Ga 11 (4 O, was 5 O) 2.13 -15.3 18.2 18.3 19.0 0.48", "Ga 56 (5 O) 2.43 8.3 18.3 18.3 18.8 0.57", "O 91 (Ga3) 2.46 5.37 5.86 5.54 6.04 0.26", "O 77 (Ga3) 2.49 5.73 6.53 6.15 6.68 0.41", "O 109 (Ga3) 2.69 4.89 4.87 4.44 5.12 0.39", "O 148 (Ga3) 2.82 6.82 6.58 6.19 6.76 0.28", "O 145 (Ga3) 2.83 4.49 4.22 3.97 4.37 0.48", "Ga 1 (4 O) 3.19 18.7 15.7 15.8 16.5 0.05", "Ga 38 (5 O) 3.21 17.6 -15.2 -15.3 -15.8 0.89", "Ga 32 (4 O) 3.27 -21.1 -18.0 -18.1 -18.9 0.95", "O 85 (Ga3) 3.27 6.53 6.40 6.02 6.58 0.41", "Ga 13 (4 O) 3.32 8.2 -7.7 -7.6 -7.9 0.62", "O 76 (Ga3) 3.33 4.78 5.00 4.70 5.11 0.13", "O 157 (Ga3) 3.33 5.56 4.54 4.30 4.68 0.37", "O 156 (Ga3) 3.47 4.83 4.66 4.26 4.85 0.42", "Ga 23 (4 O) 3.56 15.3 16.6 16.6 17.2 0.20", "O 165 (Ga3) 3.59 5.60 5.63 5.19 5.85 0.26", "O 146 (Ga3) 3.61 6.65 6.33 5.95 6.51 0.37", "Ga 45 (4 O) 3.68 -22.3 -24.3 -24.3 -25.1 0.35", "O 84 (Ga3) 3.69 5.53 5.47 5.15 5.61 0.31", "O 79 (Ga3) 3.71 4.77 5.24 4.97 5.38 0.58", "O 178 (Ga3, was Ga2) 3.79 5.49 5.69 5.30 5.87 0.73", "O 123 (Ga3) 3.89 5.43 5.49 5.15 5.68 0.74"]}, "run_times": ["r²SCAN ground state, with core levels and field gradients, in VASP, 2 runs (180 atoms): 571 to 764 s each on 16 vCPUs (AMD EPYC, Intel Xeon).", "LAK ground state, with core levels and field gradients, in VASP (180 atoms): 580 s on 16 vCPUs (Intel Xeon).", "HSE06 ground state, with core levels and field gradients, in VASP (180 atoms): 2,154 s on 16 vCPUs (AMD EPYC)."]}